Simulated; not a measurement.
{"formula": "NbZn2In", "space_group": "P4/mmm", "property": "relaxed structure and formation energy", "method": {"name": "r²SCAN", "program": "dft", "known_error": "On alloys and other crystals with few anions or none in our tests, it missed measured formation enthalpies by 0.05 eV per atom and volumes by 1.5% on average. Its competing phases and elements may have used any of our builds. Put on one zero, their energies agreed within 0.13 meV per atom in nine of ten, but about one magnetic run in fifty ended in another state."}, "notes": ["A learned potential took the relaxation's first steps, and DFT finished it. No distortion of lower symmetry was looked for, except any that an order of spins or orbitals brings, so the crystal may be unstable against one.", "The hull is built from a list of measured and predicted phases of these elements, in the same method. Most of those were relaxed by a learned potential and then loosely by DFT, which in a few left the potential's cell as it was.", "In our tests the cohesive energies of 22 transition metals missed by 0.4 eV per atom on average, and a compound carries its elements' errors in proportion.", "The states at the Fermi level are averaged over about 0.1 eV.", "The formation energy is relative to bcc Nb, hcp Zn and tetragonal In.", "Our list of phases has no other structure of this formula, so none was compared."], "values": {"formation_energy_eV_per_atom": -0.149, "energy_above_hull_meV_per_atom": 25, "cohesive_energy_eV_per_atom": 3.09, "band_gap_eV": 0.0, "states_at_fermi_level_per_eV_per_atom": 0.23, "unenhanced_sommerfeld_coefficient_mJ_per_K2_per_mol_of_atoms": 0.54, "density_g_per_cm3": 8.43, "volume_Å3_per_atom": 16.67, "magnetic_order": "none", "dimensions_of_bonding": 3, "is_polar": false, "nearest_neighbours_Å": {"Nb–Zn": 2.86, "Zn–In": 2.86}, "neighbours": {"Nb": "8 Zn at 2.86 Å and 4 In at 2.88 Å [cuboctahedron]", "Zn": "4 Nb at 2.86 Å, 4 In at 2.86 Å and 4 Zn at 2.88 Å [cuboctahedron]", "In": "8 Zn at 2.86 Å and 4 Nb at 2.88 Å [cuboctahedron]"}, "lowest_mixture_of_other_formulas": [{"formula": "NbZn3", "space_group": "Pm-3m", "share_of_atoms": 0.667, "formation_energy_eV_per_atom": -0.203, "structure_is_from": "the Materials Project"}, {"formula": "Nb2In5", "space_group": "P4/mbm", "share_of_atoms": 0.292, "formation_energy_eV_per_atom": -0.135, "structure_is_by_analogy": true}, {"formula": "In", "share_of_atoms": 0.042}], "energy_above_that_mixture_meV_per_atom": 25}, "structure": {"cell": {"a": 4.076, "c": 4.012}, "sites": [["Nb", "1a", 0, 0, 0], ["Zn", "2e", 0, 0.5, 0.5], ["In", "1c", 0.5, 0.5, 0]], "relaxed_in": "r²SCAN", "before_relaxation": {"source": "a calculated one from the Alexandria database", "space_group": "P4/mmm", "cell": {"a": 4.11, "c": 4.058}, "sites": [["Nb", "1a", 0, 0, 0], ["Zn", "2e", 0, 0.5, 0.5], ["In", "1c", 0.5, 0.5, 0]]}}, "notes_on_the_results": {"notes": ["No lower state came from starting with parallel spins."]}, "run_times": {"relaxation_and_ground_state": ["The learned potential PET-MAD, first guess at the structure, which DFT may not use (4 atoms): 15 s on 4 vCPUs (AMD EPYC).", "r²SCAN single point, 4 runs (4 atoms): from 5 s (432 k-points, light settings) to 13 s (128 k-points, spin-polarised) on 4 vCPUs (Intel Xeon), summing to 35 s.", "r²SCAN relaxation (4 atoms, 588 k-points, 4 steps): 10 s on 4 vCPUs (Intel Xeon).", "r²SCAN relaxation (4 atoms, 3,168 k-points, 4 steps): 7 s on 16 vCPUs (AMD EPYC).", "r²SCAN single point with band energies (4 atoms, 640 k-points, bands at 298 k-points): 13 s on 4 vCPUs (Intel Xeon).", "Together these used 6.7 vCPU-minutes."]}}